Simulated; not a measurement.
{"formula": "NaPbCl3", "space_group": "Cmcm", "property": "electric field gradients and quadrupole couplings", "method": {"name": "r²SCAN+rVV10", "program": "dft", "known_error": "In our tests on 74 crystals, 83 quadrupole couplings of various elements lay typically 10% from the measured ones, and within 25% four times in five, though small ones can be far off."}, "notes": ["The gradients are for atoms at rest. Vzz is the tensor's principal value of largest size. A coupling is the size of eQVzz/h, for the isotope's tabulated quadrupole moment Q (Stone, IAEA, INDC(NDS)-0833, 2021). A site's number counts its element's sites in the structure's order.", "Spin–orbit coupling is left out, which can move the gradients at and beside Pb. In our tests it moved some heavy elements' by next to nothing, and Bi's in Bi₂Se₃ by over half.", "We haven't compared a gradient at Pb with measurement, so the known error doesn't cover it.", "The remaining notes are on the crystal's structure and ground state.", "Without spin–orbit coupling, the gap in r²SCAN+rVV10 of a halide of Tl or Pb is typically about 10% too narrow.", "With spin–orbit coupling a gap in r²SCAN+rVV10 is usually too narrow, so it needn't be nearer the real one than the gap without."], "caution": "Some of these results are doubtful; see the notes after them.", "structure": {"cell": {"a": 3.977, "b": 13.067, "c": 10.241}, "sites": [["Na", "4c", 0, 0.2482, 0.25], ["Pb", "4a", 0, 0, 0], ["Cl", "4c", 0, 0.8988, 0.25], ["Cl", "8f", 0, 0.3525, 0.5768]], "relaxed_in": "r²SCAN+rVV10", "starting_structure": "a guess, made by putting other elements into another crystal's structure, and relaxing or resizing it with learned potentials"}, "values": {"sites": {"Na": {"Vzz_1e21_V_per_m2": -0.49, "asymmetry": 0.96, "isotope": "23Na", "quadrupole_coupling_size_MHz": 1.23, "highest_NQR_line_MHz": 0.703}, "Pb": {"Vzz_1e21_V_per_m2": 2.62, "asymmetry": 0.62}, "Cl1": {"Vzz_1e21_V_per_m2": 4.55, "asymmetry": 0.73, "Vzz_axis": "along c", "isotope": "35Cl", "quadrupole_coupling_size_MHz": 8.98, "highest_NQR_line_MHz": 4.88}, "Cl2": {"Vzz_1e21_V_per_m2": -6.18, "asymmetry": 0.12, "Vzz_axis": "at 87° to its shortest bond (to Pb)", "isotope": "35Cl", "quadrupole_coupling_size_MHz": 12.2, "highest_NQR_line_MHz": 6.12}}}, "ground_state": {"method": "r²SCAN+rVV10", "program": "dft", "energy_above_hull_meV_per_atom": 70, "magnetic_order": "none"}, "notes_on_the_results": {"notes": ["By Löwdin's projections, Cl1's p orbital along the axis of Vzz holds 1.77 electrons, and the two across it 1.90 each on average; Cl2's p orbital along the axis of Vzz holds 1.94 electrons, and the two across it 1.81 each on average. These counts move charge from anions to cations, so they compare only between sites with like neighbours, and to about 0.03 electron. In our tests an imbalance of under 0.2 electron followed the gradient poorly.", "Where the asymmetry is near 1, Vzz's sign and axis say little.", "The remaining notes are on the crystal's structure and ground state.", "Another structure of this formula, one from OQMD in space group R3c, lies 28 meV per atom below the crystal."]}, "run_times": {"this_property": ["r²SCAN+rVV10 single point with electric field gradients (10 atoms, 180 k-points): 26 s on 4 vCPUs (Intel Xeon).", "r²SCAN+rVV10 single point (10 atoms, 180 k-points): 13 s on 4 vCPUs (AMD EPYC).", "Together these used 2.6 vCPU-minutes."]}}